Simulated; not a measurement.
{"formula": "La3Al4Si2", "space_group": "C2/m", "property": "orbital make-up of the electronic states", "method": {"name": "r²SCAN, with Löwdin's projections of the states", "program": "our DFT code", "known_error": "In our tests on 61 crystals, our DFT code and VASP agreed within 0.05 eV on a centre and 1 point on a share nine times in ten, but another choice of orbitals often changes a share by 10 to 60% of itself, and typically moves a centre by 0.1 eV, or by 0.3 for an early metal's d and 0.7 for a metal's p."}, "notes": ["Our DFT code projects the states on free atoms' orbitals, made orthogonal by Löwdin's method, and our own script averages over energy, so counts and shares are approximate.", "A shell's centre is the mean energy of the middle 80% of its filled states, over all its element's atoms, and its marks are the means around their 10% and 90% points. Its count includes its share of the bonds, so a formally empty shell has one too.", "Energies are from the Fermi level, and states are counted down to −12 eV, or −17 for La 5d, Al 3p and Si 3p. A shell may have gaps between its marks, so its centre is a mean and needn't be a level. Weight in a distant band can pull a mark far out, and the centre too.", "Densities of states are of both spins, and are converged to about 5%, except beside narrow peaks and in dips. Those at the Fermi level are averaged over about 0.1 eV, so beside a steep edge they take in its tail.", "The rest of the states lies in shells that aren't named, such as most elements' outer s, or in no orbital, as between the atoms. Most metals' empty p shells aren't projected on, so their neighbours' counts and shares take in part of that weight.", "The d shell of La is wide enough to take in part of the neighbours' states, so its weight in the filled states and at the Fermi level can be too high.", "The f shell of La is empty in the free atom, so its count is mixed in from other states, and its weight in the filled states and at the Fermi level depends much on the projection."], "values": {"filled_shells": {"La 5d": {"electrons_per_atom": 2.2, "centre_eV": -1.79, "lower_mark_eV": -6.2, "upper_mark_eV": -0.3}, "La 4f": {"electrons_per_atom": 0.1, "centre_eV": -1.71, "lower_mark_eV": -4.9, "upper_mark_eV": -0.2}, "Al 3p": {"electrons_per_atom": 2.2, "centre_eV": -2.57, "lower_mark_eV": -7.2, "upper_mark_eV": -0.7}, "Si 3p": {"electrons_per_atom": 3.0, "centre_eV": -2.86, "lower_mark_eV": -5.7, "upper_mark_eV": -1.4}}, "states_at_the_fermi_level_per_eV_per_atom": 0.33, "mean_states_per_eV_per_atom_in_ranges_from_the_fermi_level": {"−1.5 to 0 eV": 0.58, "−0.3 to 0 eV": 0.41, "0 to 0.3 eV": 0.25, "0 to 1.5 eV": 0.51}, "shares_at_the_fermi_level_percent": {"La 5d": 62, "Al 3p": 21, "Si 3p": 6, "La 4f": 5, "the rest": 6}, "states_at_the_fermi_level_per_eV_per_atom_of_its_element": {"La 5d": 0.62, "La 4f": 0.053, "Al 3p": 0.16, "Si 3p": 0.091}}, "structure": {"cell": {"a": 11.644, "b": 4.304, "c": 8.703, "beta": 98.92}, "sites": [["La", "2a", 0, 0, 0], ["La", "4i", 0.3324, 0, 0.3359], ["Al", "4i", 0.0522, 0, 0.3826], ["Al", "4i", 0.2757, 0, 0.9386], ["Si", "4i", 0.3879, 0, 0.721]], "relaxed_in": "r²SCAN", "starting_structure": "a calculated one from the Alexandria database"}, "ground_state": {"method": "r²SCAN", "program": "our DFT code", "energy_above_hull_meV_per_atom": 10, "magnetic_order": "none"}, "notes_on_the_results": {"notes": ["Within 1.5 eV of the Fermi level the density of states, per eV and atom and averaged over about 0.1 eV, is highest (0.91) at −0.85 eV. It stays above half of that from −1.33 to −0.28 eV. Within 1.5 eV of the Fermi level it is lowest (0.18) at +0.40 eV."]}, "run_times": {"this_property": ["Our DFT code, r²SCAN single point with density of states (9 atoms, 324 k-points, 2,048-point k-mesh for the density of states): 32 s on 16 vCPUs (AMD EPYC)."]}}